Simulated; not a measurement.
{"layers_of": "NH3", "formula": "H3N", "series": "Only the coverage changes.", "face": "Al₃Sc(111)", "about": "Part of a network of reactions for the thermal atomic layer deposition of Al3Sc on itself. The slab was cut from the crystal at rev-vdW-DF2's lattice (a = 4.094 Å), and is 7.3 Å thick, with its lowest 50% of atoms held and Al and Sc outermost. In rev-vdW-DF2 it had the lowest surface energy of 9 endings of 5 low-index faces that aren't polar, each in its smallest cell, at chemical potentials midway between those of the film's equilibria with its two neighbouring solids. In rev-vdW-DF2's tests of this slab with Cl, CO and an adatom, a finer k-mesh than the energies' moved an energy of adsorption by up to 0.03 eV (2.3%), a wider cell (where the site was the same) by 0.04 eV (2.8%), and more held layers by 0.11 eV (7.6%), where the percentages are of those energies' mean size.", "method": "Plane-wave PAW DFT in our DFT code. rev-vdW-DF2 made the structures and vibrations, from starts that learned potentials proposed, and r²SCAN+rVV10, optB88-vdW and RPBE are single points on those structures. optB88-vdW is close kin to rev-vdW-DF2, so their agreement shows little. RPBE has no dispersion, so it binds large fragments too weakly, to the slab and to each other. A star marks what is adsorbed. Energies are electronic, with no zero-point energy unless they say so. PET-MAD ran with D3 dispersion. The slab is Al48Sc16, with its lowest 32 atoms held, in a cell of 1.16 nm² by 25 Å, with a dipole correction. Its k-mesh is 2×2 shifted for structures and 3×3 shifted for energies, which are extrapolated from a Gaussian smearing of 0.2 eV. Each energy had a search for lower electronic states. rev-vdW-DF2's also tested for a magnet, and the other methods have spin only where it found one. Each layer is the lowest that was found with every copy whole and touching the slab, and with no atom of the slab over about 1.8 Å from its site. It has to repeat with the cell, so an order that doesn't fit is missed. Copies may not come within bonding distance, of about 1.25 single bonds, except by metal, Si or B atoms, or as bare P. Nothing here tests a layer against breaking up, or against a compound of the film.", "known_errors": ["Against 9 binding energies of H, O and small molecules on Ru, Rh and Ir, derived from measurements, the mean absolute error was 0.33 eV (29% of the mean size) in rev-vdW-DF2, 0.49 (43%) in r²SCAN+rVV10, 0.33 (29%) in optB88-vdW and 0.29 (25%) in RPBE. In rev-vdW-DF2, all of them were too strong. RPBE's error is mostly that of NH₃ and two alkanes, which it binds too weakly or not at all. In rev-vdW-DF2, 7 differences between them of over 0.2 eV (0.61 on average) were 25% off, and 100% had the right sign. So rev-vdW-DF2 missed our pass mark (0.2 eV and 25%, with differences under 50% off and 85% right in sign). Trends between faces are barely tested. No measured case had a halogen, a precursor or a large ligand, or was on Mo or a compound.", "Against the 7 densest layers seen in vacuum on Ru and Rh, the mean absolute error was 0.10 of a layer (17% of the mean size) in rev-vdW-DF2, 0.14 (23%) in r²SCAN+rVV10, 0.10 (17%) in optB88-vdW and 0.08 (14%) in RPBE. Ours end where one more molecule binds by under 30 kT, partly at assumed temperatures, and Cl's and Br's were 56% and 31% too dense in rev-vdW-DF2, though slow sticking may limit the measured ones. Against 2 measured falls of binding with coverage on Ru, the mean absolute error was 0.18 eV (41% of the mean size) in rev-vdW-DF2, 0.15 (34%) in r²SCAN+rVV10, 0.18 (40%) in optB88-vdW and 0.07 (16%) in RPBE. So rev-vdW-DF2 met our pass mark (20% in the layers, and 0.2 eV and 50% in the falls). No measured case was of a large ligand, or on Mo or a compound.", "For 42 random fragments and faces, a search twice as long from another seed differed by 0.010 eV a copy on average over 216 counts (4% of their mean change with coverage), and 0.24 at worst, where no atom of the slab had moved by over 0.8 Å. Where one had, it was 0.037 eV a copy on average over 69 counts (11% of their mean change with coverage), and 0.23 at worst.", "In 54 random cases with no spin in the narrower cells, VASP's r²SCAN+rVV10 gave the changes in a copy's mean energy with coverage within 0.011 eV of this program's on average (2.4% of their mean size), and 0.05 eV at worst."], "search": "At each count the learned potential PET-MAD began 64 to 96 relaxations, of ordered and random arrangements and of changes to the lowest. Another learned potential also ranked the lowest, with short anneals. DFT relaxed up to 5 of each count, and a lower one may exist.", "reaction": "NH3(g) → NH3*", "how_to_read": "A further copy's energy is the mean for those added since the row before. Structures have z from the clean slab's highest atom, and leave out H. Distances between copies leave out H. Only the last listed copy vibrates, with everything else still, and it needn't be a typical one.", "clean_face_in_rev-vdW-DF2": {"sides_Å": [[11.58, 0.0], [-5.79, 10.03]], "repeats_of_its_smallest_cell": 4, "work_function_eV": 4.43, "highest_atoms_Å": "Sc 0.00 0.00 -0.20; Sc -2.90 5.02 -0.20; Sc 5.79 0.00 -0.20; Sc 2.89 5.02 -0.20; Al -2.90 10.00 -0.02; Al -0.01 4.99 -0.02; Al 2.89 10.00 -0.02; Al 5.78 4.99 -0.02; Al 1.43 2.52 0.00; Al -1.46 7.53 0.00; Al 7.22 2.52 0.00; Al 4.33 7.53 0.00; Al -1.43 2.53 -0.02; Al -4.32 7.54 -0.02; Al 4.36 2.53 -0.02; Al 1.47 7.54 -0.02"}, "layers": [{"copies": 1, "per_nm²": 0.9, "each_further_copy_eV": {"rev-vdW-DF2": -1.03, "r²SCAN+rVV10": -1.11, "optB88-vdW": -1.04, "RPBE": -0.65, "range": "0.46 eV, 48% of their mean size (0.08 eV without RPBE)", "signs": "agree"}, "in_rev-vdW-DF2": {"copies_by_their_bonds": {"N to 1 Sc": 1}, "bonds_to_the_slab_Å": {"N–Sc": "2.35"}, "mean_bader_charge_e": 0.0, "work_function_eV": 3.77, "largest_move_of_a_slab_atom_Å": 0.18, "the_last_copy's_wavenumbers_cm-1": "85 96 101 273 451 456 1133 1587 1588 3332 3447 3450", "structure_Å": "N 5.79 0.00 2.34"}}, {"copies": 4, "per_nm²": 3.4, "each_further_copy_eV": {"rev-vdW-DF2": -0.86, "r²SCAN+rVV10": -0.91, "optB88-vdW": -0.87, "RPBE": -0.47, "range": "0.44 eV, 57% of their mean size (0.05 eV without RPBE)", "signs": "agree"}, "mean_of_all_copies_eV": {"rev-vdW-DF2": -0.9, "r²SCAN+rVV10": -0.96, "optB88-vdW": -0.91, "RPBE": -0.51}, "in_rev-vdW-DF2": {"copies_by_their_bonds": {"N to 1 Sc": 4}, "bonds_to_the_slab_Å": {"N–Sc": "2.37"}, "to_the_nearest_other_copy_Å": "5.79", "mean_bader_charge_e": -0.05, "work_function_eV": 2.47, "largest_move_of_a_slab_atom_Å": 0.14, "the_last_copy's_wavenumbers_cm-1": "78 97 104 265 433 438 1060 1573 1575 3321 3453 3455", "structure_Å": "N 5.79 0.00 2.32; N 2.89 5.02 2.32; N 11.58 0.00 2.32; N -2.90 5.02 2.32"}}, {"copies": 5, "per_nm²": 4.3, "each_further_copy_eV": {"rev-vdW-DF2": -0.08, "r²SCAN+rVV10": -0.1, "optB88-vdW": -0.08, "RPBE": 0.4, "range": "0.50 eV, 303% of their mean size (0.02 eV without RPBE)", "signs": "differ, but only by RPBE's"}, "mean_of_all_copies_eV": {"rev-vdW-DF2": -0.74, "r²SCAN+rVV10": -0.79, "optB88-vdW": -0.75, "RPBE": -0.33}, "in_rev-vdW-DF2": {"copies_by_their_bonds": {"N to 1 Sc": 4, "N to 1 Al": 1}, "bonds_to_the_slab_Å": {"N–Al": "2.13", "N–Sc": "2.37 to 2.50"}, "to_the_nearest_other_copy_Å": "3.18 to 5.18", "mean_bader_charge_e": -0.09, "work_function_eV": 2.28, "largest_move_of_a_slab_atom_Å": 0.15, "the_last_copy_is_bonded": "N to 1 Sc", "the_last_copy's_wavenumbers_cm-1": "89 124 136 239 380 429 1061 1556 1581 3285 3397 3438", "structure_Å": "N 2.89 5.04 2.31; N 6.15 9.99 2.38; N -2.89 5.05 2.33; N 8.78 0.19 2.14; N 5.52 0.02 2.30"}}, {"copies": 6, "per_nm²": 5.2, "each_further_copy_eV": {"rev-vdW-DF2": -0.03, "r²SCAN+rVV10": -0.02, "optB88-vdW": -0.05, "RPBE": 0.46, "range": "0.51 eV, 364% of their mean size (0.03 eV without RPBE)", "signs": "differ, but only by RPBE's"}, "mean_of_all_copies_eV": {"rev-vdW-DF2": -0.62, "r²SCAN+rVV10": -0.66, "optB88-vdW": -0.63, "RPBE": -0.2}, "in_rev-vdW-DF2": {"copies_by_their_bonds": {"N to 1 Sc": 4, "N to 1 Al": 2}, "bonds_to_the_slab_Å": {"N–Al": "2.16", "N–Sc": "2.43 to 2.44"}, "to_the_nearest_other_copy_Å": "3.24", "mean_bader_charge_e": -0.12, "work_function_eV": 2.22, "largest_move_of_a_slab_atom_Å": 0.14, "the_last_copy_is_bonded": "N to 1 Sc", "the_last_copy's_wavenumbers_cm-1": "90 132 148 224 378 434 1067 1550 1572 3254 3371 3424", "structure_Å": "N 2.58 4.99 2.31; N 5.81 5.26 2.19; N 6.13 9.97 2.33; N -2.55 4.94 2.33; N 8.69 0.25 2.19; N 5.46 -0.04 2.32"}}, {"copies": 7, "per_nm²": 6.0, "each_further_copy_eV": {"rev-vdW-DF2": 0.36, "r²SCAN+rVV10": 0.52, "optB88-vdW": 0.32, "RPBE": 0.82, "range": "0.50 eV, 99% of their mean size (0.20 eV without RPBE)", "signs": "agree"}, "mean_of_all_copies_eV": {"rev-vdW-DF2": -0.48, "r²SCAN+rVV10": -0.49, "optB88-vdW": -0.49, "RPBE": -0.05}, "in_rev-vdW-DF2": {"copies_by_their_bonds": {"N to 1 Al": 4, "N to 1 Sc": 3}, "bonds_to_the_slab_Å": {"N–Al": "2.15 to 2.25", "N–Sc": "2.40 to 2.47"}, "to_the_nearest_other_copy_Å": "3.13 to 3.47", "mean_bader_charge_e": -0.17, "work_function_eV": 2.31, "largest_move_of_a_slab_atom_Å": 0.18, "the_last_copy_is_bonded": "N to 1 Al", "the_last_copy's_wavenumbers_cm-1": "107 126 144 241 501 508 1087 1537 1549 3199 3338 3345", "structure_Å": "N 7.73 2.28 2.29; N 0.13 0.28 2.31; N 8.40 5.35 2.32; N -0.03 9.65 2.31; N 4.43 7.32 2.28; N 3.93 2.58 2.30; N 0.14 5.22 2.27"}}], "denser_layers": "With 8 copies PET-MAD's relaxations left no such layer: a copy rose out of contact with the slab (64 starts). DFT didn't try that count. Beyond 6 in the cell further copies are unbound against NH3(g) in every method, so those rows are forced packings. A real layer may saturate well before that.", "lower_structures": ["In rev-vdW-DF2, with 7 in the cell, a start in which a copy rose out of contact with the slab ended 0.41 eV a cell lower, so that layer is at best metastable."], "whether_the_methods_agree_on_further_copies": {"margin_eV": 0.05, "on_each_member's_sign": {"agree": 3, "disagree": 1, "too_close_to_tell": 1}, "on_each_pair's_order": {"agree": 9, "disagree": 0, "too_close_to_tell": 1}}, "run_times": ["a search for a fragment's layers with the learned potential PET-MAD (96 atoms): 1,371 s on 16 vCPUs (AMD EPYC).", "anneals by molecular dynamics, and relaxations with a learned potential, and not DFT, 5 runs (68 to 92 atoms): 36 to 119 s each on one shared H100.", "relaxations with a learned potential, and not DFT, 5 runs (68 to 92 atoms): 1 s each on one shared H100.", "rev-vdW-DF2 relaxation of a slab in our DFT code, 18 runs (64 to 92 atoms): 17 to 201 s each on 16 vCPUs (AMD EPYC).", "rev-vdW-DF2 single point on a slab in our DFT code, with a search for lower electronic states, 7 runs (64 to 92 atoms): 14 to 253 s each on 16 vCPUs (AMD EPYC).", "r²SCAN+rVV10 single point on a slab in our DFT code, with a search for lower electronic states, 6 runs (64 to 92 atoms): 59 to 140 s each on 16 vCPUs (AMD EPYC).", "optB88-vdW single point on a slab in our DFT code, with a search for lower electronic states, 6 runs (64 to 92 atoms): 23 to 47 s each on 16 vCPUs (AMD EPYC).", "RPBE single point on a slab in our DFT code, with a search for lower electronic states, 6 runs (64 to 92 atoms): 12 to 35 s each on 16 vCPUs (AMD EPYC).", "rev-vdW-DF2 force constants of an adsorbate by finite differences in our DFT code, 5 runs (68 to 92 atoms): 246 to 415 s each on 16 vCPUs (AMD EPYC)."]}